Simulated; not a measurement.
{"formula": "AgRu(PO4)2", "space_group": "C2/m", "property": "electric field gradients and quadrupole couplings", "method": {"name": "r²SCAN", "program": "dft", "known_error": "In our tests on 74 crystals, none a known magnet or with a U, 83 quadrupole couplings lay typically 10% from the measured ones, but small ones can be far off, and in four salts with nearly degenerate d orbitals Fe's Mössbauer splittings were mostly 1.6 to 3 times too large."}, "notes": ["The gradients are for atoms at rest. Vzz is the tensor's principal value of largest size. A coupling is the size of eQVzz/h, for the isotope's tabulated quadrupole moment Q (Stone, IAEA, INDC(NDS)-0833, 2021). A site's number counts its element's sites in the structure's order.", "The gradients are those of the magnetic state, whose order, uneven filling of the orbitals or slight distortion can give a site a gradient or an asymmetry that the structure's symmetry forbids. Where it makes a site's atoms differ, the largest is given. An NQR line leaves out the hyperfine field of that order, which would split it.", "The remaining notes are on the crystal's structure and ground state.", "Without a U, r²SCAN can turn an insulating oxide or halide with moments into a metal.", "r²SCAN can give a metal moments that are too large, or that the real one lacks, and can choose the wrong order."], "caution": "Some of these results are doubtful; see the notes after them.", "values": {"sites": {"Ag": {"Vzz_1e21_V_per_m2": -2.85, "asymmetry": 0.41}, "Ru": {"Vzz_1e21_V_per_m2": -7.3, "asymmetry": 0.84, "isotope": "101Ru", "quadrupole_coupling_size_MHz": 81.2, "highest_NQR_line_MHz": 22.1}, "P": {"Vzz_1e21_V_per_m2": -3.65, "asymmetry": 0.27}, "O1": {"Vzz_1e21_V_per_m2": 11.1, "asymmetry": 0.28, "Vzz_axis": "at 17° to its shortest bond (to P)", "isotope": "17O", "quadrupole_coupling_size_MHz": 6.86, "highest_NQR_line_MHz": 2.03}, "O2": {"Vzz_1e21_V_per_m2": 8.76, "asymmetry": 0.64, "Vzz_axis": "at 16° to its shortest bond (to P)", "isotope": "17O", "quadrupole_coupling_size_MHz": 5.42, "highest_NQR_line_MHz": 1.52}, "O3": {"Vzz_1e21_V_per_m2": 10.4, "asymmetry": 0.54, "Vzz_axis": "at 19° to its shortest bond (to P)", "isotope": "17O", "quadrupole_coupling_size_MHz": 6.44, "highest_NQR_line_MHz": 1.84}}}, "structure": {"cell": {"a": 8.027, "b": 5.21, "c": 7.206, "beta": 93.24}, "sites": [["Ag", "2a", 0, 0, 0], ["Ru", "2c", 0, 0, 0.5], ["P", "4i", 0.3445, 0, 0.2825], ["O", "4i", 0.2331, 0, 0.4507], ["O", "4i", 0.2575, 0, 0.0941], ["O", "8j", 0.0403, 0.2583, 0.6966]], "relaxed_in": "r²SCAN", "starting_structure": "a calculated one, made by putting other elements into a structure from the Materials Project or the Crystallography Open Database and relaxing it with the learned potential PET-OMat"}, "ground_state": {"method": "r²SCAN", "program": "dft", "energy_above_hull_meV_per_atom": 11, "magnetic_order": "antiferromagnetic"}, "notes_on_the_results": {"notes": ["By Löwdin's projections, O1's p orbital along the axis of Vzz holds 1.50 electrons, and the two across it 1.75 each on average; O2's p orbital along the axis of Vzz holds 1.56 electrons, and the two across it 1.76 each on average; O3's p orbital along the axis of Vzz holds 1.51 electrons, and the two across it 1.76 each on average. These counts move charge from anions to cations, so they compare only between sites with like neighbours, and to about 0.03 electron. In our tests such counts followed large changes of a gradient, but not always those of about 10%.", "At Ag, Ru and P, a coarser mesh of k-points may change the gradient by up to a quarter, or by 0.04 × 10²¹ V/m² where it is small.", "Where the asymmetry is near 1, Vzz's sign and axis say little.", "The remaining notes are on the crystal's structure and ground state.", "The ground state leaves out spin–orbit coupling, which is strong on Ru, and can change or remove the moments, and with them the order and any gap."]}, "run_times": {"this_property": ["r²SCAN single point with electric field gradients, 2 runs (24 atoms, spin-polarised): 1.8 min (320 k-points) and 3.1 min (650 k-points) on 16 vCPUs (AMD EPYC).", "r²SCAN single point (24 atoms, 360 k-points, spin-polarised): 2.4 min on 16 vCPUs (AMD EPYC).", "Together these used 2.0 vCPU-hours."]}}